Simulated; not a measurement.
{"formula": "Ra2LuBiO6", "space_group": "Fm-3m", "property": "relaxed structure and formation energy", "method": {"name": "r²SCAN", "program": "dft", "known_error": "On oxides and halides in our tests, it missed measured formation enthalpies by 0.07 eV per atom and volumes by 1% on average."}, "notes": ["A learned potential took the relaxation's first steps, and DFT finished it. No distortion of lower symmetry was looked for, except any that an order of spins or orbitals brings, so the crystal may be unstable against one.", "The values with spin–orbit coupling rest on a further run, with no atom moved. All the others leave it out. In our tests on four compounds of Pb, formation energies lay 0.12 eV per atom below measured enthalpies on average without the coupling, and 0.03 below with it.", "The hull is built from a list of measured and predicted phases of these elements, in the same method. Most of those were relaxed by a learned potential and then loosely by DFT, which in a few left the potential's cell as it was.", "Without spin–orbit coupling, which lowers free atoms of Tl, Pb, Bi and Po, the cohesive energy is too high.", "The formation energy is relative to bcc Ra, hcp Lu (ferromagnetic in r²SCAN, unlike the real metal; the moments lower that metal by about 25 meV per Lu atom), rhombohedral Bi and O₂ molecules.", "Nearly all the compounds of Ra from which the hull is built are copies of like elements' compounds, so a missing competing phase is likelier than usual.", "Radium has no stable isotope, so this crystal is radioactive.", "The gap in r²SCAN is typically 20 to 30% too narrow, by our tests."], "structure": {"cell": {"a": 8.616}, "sites": [["Ra", "8c", 0.25, 0.25, 0.25], ["Lu", "4a", 0, 0, 0], ["Bi", "4b", 0.5, 0.5, 0.5], ["O", "24e", 0.2549, 0, 0]], "relaxed_in": "r²SCAN", "before_relaxation": {"source": "a guess, made by putting other elements into another crystal's structure, with its cell estimated from like compounds, by learned potentials and a fit to DFT's volumes", "space_group": "Fm-3m", "cell": {"a": 8.674}, "sites": [["Ra", "8c", 0.25, 0.25, 0.25], ["Lu", "4a", 0, 0, 0], ["Bi", "4b", 0.5, 0.5, 0.5], ["O", "24e", 0.2535, 0, 0]]}}, "values": {"formation_energy_eV_per_atom": -2.615, "energy_above_hull_meV_per_atom": 0, "cohesive_energy_eV_per_atom": 5.27, "band_gap_eV": 2.07, "gap_is_direct": false, "least_direct_gap_eV": 2.14, "density_g_per_cm3": 9.68, "volume_Å3_per_atom": 15.99, "magnetic_order": "none", "formation_energy_with_spin_orbit_eV_per_atom": -2.566, "band_gap_with_spin_orbit_eV": 2.0, "least_direct_gap_with_spin_orbit_eV": 2.13, "dimensions_of_bonding": 3, "is_polar": false, "nearest_neighbours_Å": {"Bi–O": 2.11, "Lu–O": 2.2, "Ra–O": 3.05}, "neighbours": {"Ra": "12 O at 3.05 Å [RaO₁₂ cuboctahedron]", "Lu": "6 O at 2.20 Å [LuO₆ octahedron]", "Bi": "6 O at 2.11 Å [BiO₆ octahedron]", "O": "1 Bi at 2.11 Å, 1 Lu at 2.20 Å and 4 Ra at 3.05 Å"}, "shortest_distances_of_other_pairs_Å": {"Ra–Lu": 3.73, "Ra–Bi": 3.73}, "lowest_mixture_of_other_formulas": [{"formula": "RaBiO3", "space_group": "R-3", "share_of_atoms": 0.5, "formation_energy_eV_per_atom": -1.94, "structure_is_by_analogy": true}, {"formula": "Ra3Lu4O9", "space_group": "R-3", "share_of_atoms": 0.267, "formation_energy_eV_per_atom": -3.423, "structure_is_by_analogy": true}, {"formula": "RaO2", "space_group": "I4/mmm", "share_of_atoms": 0.15, "formation_energy_eV_per_atom": -1.966, "structure_is_by_analogy": true}, {"formula": "Lu2O3", "space_group": "Ia-3", "share_of_atoms": 0.083, "formation_energy_eV_per_atom": -3.86, "structure_is_from": "the Materials Project"}], "energy_above_that_mixture_meV_per_atom": -116}, "notes_on_the_results": {"notes": ["Through its 12 O, Ra shares faces with 6 Ra, 4 Lu and 4 Bi, and corners with 12 Ra. Through its 6 O, Lu shares faces with 8 Ra, and corners with 6 Bi. Through its 6 O, Bi shares faces with 8 Ra, and corners with 6 Lu.", "No other structure of this formula was found to lie lower.", "The relaxed crystal is itself among the listed phases, one built by analogy with a form of Ba₂LuBiO₆.", "No moments survive from a start with parallel spins.", "The band gap is indirect, from a point near k = (0.43, 0.43, 0.05) to Γ. The least direct gap lies at Γ. Here k is in the reciprocal axes of the conventional cell."]}, "run_times": {"relaxation_and_ground_state": ["The learned potential PET-MAD, first guess at the structure, which DFT may not use (10 atoms): 15 s on 4 vCPUs (Intel Xeon).", "r²SCAN single point, 3 runs (10 atoms): from 3 s (4×4×4 k-mesh) to 8 s (4×4×4 k-mesh, spin-polarised) on 4 vCPUs (AMD EPYC), summing to 15 s.", "r²SCAN relaxation (10 atoms, 4×4×4 k-mesh, 5 steps): 24 s on 4 vCPUs (Intel Xeon).", "r²SCAN single point with band energies, 4 runs (10 atoms, 4×4×4 k-mesh): from 4 s (bands at 7 k-points) to 10 s (bands at 17 k-points) on 4 vCPUs, summing to 24 s.", "r²SCAN+SOC single point with band energies (10 atoms, 4×4×4 k-mesh, bands at 7 k-points): 27 s on 4 vCPUs (AMD EPYC).", "Together these used 7.0 vCPU-minutes."]}}